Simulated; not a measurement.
{"material": "amorphous Al₈₉Hf₁₁ oxide", "family": "amorphous high-κ oxides", "design": {"base": "Al", "second": "Hf", "second_percent": 11, "third": null, "third_percent": 0, "fourth": null, "fourth_percent": 0, "nitrogen": 0}, "nominal_atomic_percent": {"Al": 34.83, "Hf": 4.31, "O": 60.86}, "method": "One cell of this glass, which learned potentials quenched from the melt and DFT then relaxed. One cell's values scatter about the glass's. Springs kept the hot anions from pairing. So fast a quench leaves more disorder than a real glass has, and the composition may really crystallise or unmix. VASP then calculated the cells in r²SCAN+rVV10 at one k-point, without spin. A cell counts as relaxed if no force is over 0.15 eV/Å. A learned potential proposes how the ions follow a strain or a field, and directions in which it slides are pinned. That can leave one cell's modulus a fifth too high. The moduli are Voigt's averages, an upper bound. Neighbours are counted within 1.32 times the cation's usual distance to its three nearest anions, and their means are over the cations. The mean bond length averages each kind of bond's median. The formation energy is from the elements' crystals and molecules, whose runs had their own cutoff and k-meshes, with no correction. The electrons' responses are plain r²SCAN's. The spectrum is of independent electrons on a finer mesh, with the empty bands raised by HSE06's shift. Tauc's line is fitted where α is 30,000 to 200,000 per cm, and no gap is given where it ends well below the cells' lowest transitions. The index is at 633 nm, from ε∞ in a finite field, with that spectrum's dispersion.", "check_against_measurements": {"summary": "Against measurements on dense films and bulk glasses of oxides and oxynitrides, this method's mean error, and its root-mean-square error in a change, were: density 1% low and 5% (45 cases); Young's modulus 18% low and 21% (29 cases); index 1% high and 3% (34 cases); dielectric constant κ 3% low and 37% (76 cases); Tauc gap 13% low and 23% (31 cases, and 1 with no value). Over amorphous materials of all sorts, they were 1% high and 2% for 50 bond lengths, and 1% high and 13% for 53 coordination numbers. No formation energy or thermal conductivity was compared.", "properties": {"density": {"bar": "met", "least_change_taken_as_resolved": "12%"}, "Young's modulus": {"bar": "missed, with an error in a change of 21% (23% among films), against a bar of 11% and 64% for predicting no change", "least_change_taken_as_resolved": "26%"}, "refractive index": {"bar": "missed, with an error in a change of 4.1% among films, against a bar of 3.5% and 19% for predicting no change", "least_change_taken_as_resolved": "7%"}, "dielectric constant κ": {"bar": "missed, with an error in a change of 37% (45% among films), against a bar of 15% and 90% for predicting no change", "least_change_taken_as_resolved": "57%"}, "Tauc gap": {"bar": "missed, with an error in a change of 23%, against a bar of 9% and 39% for predicting no change", "least_change_taken_as_resolved": "26%"}, "mean bond length": {"bar": "missed, with an error in a change of 2.7% among films, against a bar of 2% and 22% for predicting no change", "least_change_taken_as_resolved": "4%"}, "mean coordination number": {"bar": "missed, with an error in a change of 13% (15% among films), against a bar of 10% and 69% for predicting no change", "least_change_taken_as_resolved": "17%"}}}, "atoms_in_the_cell": {"Al": 34, "Hf": 4, "O": 59}, "density_g_per_cm3": 4.032, "youngs_modulus_gpa": 149.853, "mean_coordination": 4.737, "mean_bond_length_angstrom": 1.851, "formation_energy_ev_per_atom": -3.29, "bulk_modulus_gpa": 117.112, "shear_modulus_gpa": 58.23, "failures": [], "structure_from_the_learned_potential": {"cubic_cell_side_angstrom": 10.197, "positions_angstrom": {"Al": [[8.686, 0.608, 7.114], [0.104, 2.991, 5.669], [2.681, 8.511, 10.109], [6.363, 8.542, 7.329], [9.892, 5.945, 4.414], [7.939, 4.16, 3.345], [6.495, 6.995, 2.852], [6.923, 9.754, 1.811], [3.172, 2.722, 2.312], [4.641, 0.765, 0.126], [1.171, 8.142, 5.263], [5.204, 7.569, 10.137], [5.836, 1.588, 7.784], [9.553, 9.775, 1.249], [0.587, 3.986, 9.313], [8.281, 8.483, 4.977], [4.249, 9.73, 6.18], [8.102, 8.245, 9.259], [8.466, 1.217, 4.068], [0.112, 6.683, 0.289], [7.206, 5.614, 9.313], [3.461, 3.31, 9.291], [2.323, 4.404, 5.072], [0.877, 4.204, 2.22], [1.119, 0.999, 3.342], [4.355, 6.931, 5.418], [1.603, 9.956, 7.672], [7.861, 3.381, 7.757], [3.152, 1.84, 5.482], [1.165, 8.394, 2.666], [1.497, 1.242, 0.403], [7.22, 5.899, 6.092], [5.641, 1.763, 3.893], [4.802, 4.213, 6.654]], "Hf": [[2.418, 6.442, 7.93], [5.806, 4.099, 1.255], [4.224, 8.933, 2.99], [8.096, 2.087, 0.15]], "O": [[2.888, 6.003, 5.849], [9.154, 3.418, 9.129], [5.717, 0.127, 3.058], [0.166, 0.492, 7.219], [7.267, 2.506, 4.111], [7.757, 3.252, 1.732], [3.85, 3.831, 0.736], [6.48, 7.566, 8.84], [4.544, 1.9, 8.944], [1.951, 10.029, 9.427], [1.236, 2.494, 1.844], [2.745, 8.31, 1.769], [1.733, 8.251, 6.962], [8.213, 0.036, 5.365], [0.887, 9.51, 4.132], [1.283, 7.486, 9.488], [0.998, 10.195, 1.852], [6.631, 5.264, 2.747], [3.654, 7.071, 9.441], [2.912, 0.511, 6.743], [3.786, 4.553, 8.072], [3.296, 1.253, 1.127], [1.793, 2.701, 9.43], [1.031, 5.152, 8.134], [8.849, 2.571, 6.51], [4.662, 8.049, 6.761], [8.107, 9.186, 7.816], [8.047, 9.19, 0.483], [7.656, 5.204, 7.635], [6.34, 0.965, 0.65], [5.644, 10.14, 7.323], [4.422, 9.252, 10.09], [0.68, 5.02, 0.632], [6.136, 3.121, 7.004], [9.666, 7.499, 5.418], [10.102, 7.984, 1.502], [1.771, 2.796, 5.991], [3.405, 8.797, 4.774], [7.724, 8.111, 3.356], [8.179, 5.258, 4.819], [4.815, 1.063, 5.28], [2.346, 4.223, 3.243], [10.05, 1.964, 4.175], [4.984, 7.205, 3.765], [4.938, 2.865, 2.742], [1.185, 6.988, 3.794], [7.548, 1.535, 8.34], [0.531, 4.697, 5.304], [8.437, 0.399, 2.478], [9.787, 1.02, 0.151], [3.929, 3.499, 5.347], [5.83, 8.171, 1.619], [5.505, 5.629, 5.933], [5.928, 5.944, 0.351], [8.689, 6.621, 9.736], [6.769, 3.797, 9.626], [7.105, 7.653, 5.99], [9.605, 4.836, 2.945], [2.756, 1.467, 3.742]]}}, "structure_relaxed_by_dft": {"cubic_cell_side_angstrom": 10.198, "positions_angstrom": {"Al": [[8.679, 0.619, 7.116], [0.101, 2.987, 5.676], [2.68, 8.508, 10.108], [6.366, 8.542, 7.333], [9.892, 5.941, 4.412], [7.94, 4.162, 3.338], [6.495, 7.0, 2.853], [6.927, 9.754, 1.817], [3.179, 2.727, 2.307], [4.639, 0.762, 0.129], [1.18, 8.135, 5.261], [5.206, 7.573, 10.138], [5.828, 1.587, 7.781], [9.555, 9.778, 1.254], [0.584, 3.983, 9.304], [8.29, 8.484, 4.98], [4.252, 9.726, 6.185], [8.114, 8.246, 9.258], [8.469, 1.218, 4.071], [0.11, 6.677, 0.292], [7.198, 5.62, 9.312], [3.462, 3.313, 9.293], [2.319, 4.403, 5.073], [0.882, 4.202, 2.217], [1.123, 1.0, 3.342], [4.346, 6.945, 5.406], [1.601, 9.961, 7.674], [7.854, 3.386, 7.768], [3.154, 1.836, 5.486], [1.168, 8.395, 2.666], [1.501, 1.24, 0.406], [7.212, 5.901, 6.086], [5.644, 1.77, 3.9], [4.8, 4.22, 6.653]], "Hf": [[2.424, 6.441, 7.931], [5.809, 4.097, 1.255], [4.225, 8.951, 2.981], [8.093, 2.077, 0.149]], "O": [[2.878, 6.011, 5.842], [9.156, 3.411, 9.127], [5.724, 0.132, 3.068], [0.16, 0.488, 7.223], [7.27, 2.508, 4.112], [7.754, 3.249, 1.73], [3.841, 3.826, 0.742], [6.488, 7.568, 8.847], [4.541, 1.9, 8.95], [1.951, 10.028, 9.429], [1.243, 2.49, 1.847], [2.747, 8.313, 1.768], [1.738, 8.256, 6.961], [8.214, 0.037, 5.367], [0.897, 9.51, 4.136], [1.283, 7.482, 9.493], [0.998, 10.193, 1.856], [6.628, 5.268, 2.74], [3.658, 7.07, 9.437], [2.911, 0.507, 6.743], [3.786, 4.557, 8.074], [3.297, 1.247, 1.132], [1.796, 2.699, 9.429], [1.035, 5.148, 8.128], [8.842, 2.574, 6.515], [4.667, 8.045, 6.766], [8.104, 9.196, 7.82], [8.05, 9.203, 0.48], [7.646, 5.209, 7.634], [6.334, 0.965, 0.656], [5.648, 10.138, 7.326], [4.421, 9.251, 10.086], [0.68, 5.012, 0.626], [6.127, 3.126, 7.017], [9.673, 7.496, 5.418], [10.103, 7.984, 1.5], [1.769, 2.786, 5.986], [3.416, 8.787, 4.773], [7.728, 8.117, 3.355], [8.173, 5.267, 4.809], [4.82, 1.065, 5.288], [2.349, 4.221, 3.242], [10.053, 1.96, 4.178], [4.992, 7.222, 3.763], [4.945, 2.865, 2.743], [1.183, 6.985, 3.788], [7.54, 1.538, 8.341], [0.527, 4.693, 5.306], [8.439, 0.396, 2.485], [9.798, 1.028, 0.158], [3.924, 3.501, 5.353], [5.829, 8.18, 1.619], [5.496, 5.637, 5.93], [5.91, 5.942, 0.345], [8.689, 6.617, 9.74], [6.777, 3.795, 9.628], [7.111, 7.656, 5.992], [9.608, 4.83, 2.941], [2.765, 1.463, 3.74]]}}, "run_times": ["melt and quench on the learned potential PET-MAD-S 1.6 (with VASP's single points, to correct its pressure), 6 runs (97 to 102 atoms): 5,951 to 10,733 s each on 4 vCPUs (AMD EPYC).", "r²SCAN+rVV10 relaxation in VASP, 6 runs (97 to 102 atoms): 256 to 595 s each on 16 vCPUs (AMD EPYC).", "r²SCAN response to a field in VASP, 4 runs (97 to 102 atoms): 746 to 1,479 s each on 16 vCPUs (AMD EPYC).", "r²SCAN+rVV10 force constants in VASP, 4 runs (97 to 102 atoms): 405 to 513 s each on 16 vCPUs (AMD EPYC, Intel Xeon).", "r²SCAN+rVV10 elastic constants in VASP, 6 runs (97 to 102 atoms): 623 to 1,101 s each on 16 vCPUs (AMD EPYC, Intel Xeon).", "HSE06 levels in VASP, 4 runs (97 to 102 atoms): 127 to 279 s each on 16 vCPUs (AMD EPYC, Intel Xeon).", "r²SCAN optical spectrum in VASP, 4 runs (97 to 102 atoms): 351 to 728 s each on 16 vCPUs (AMD EPYC, Intel Xeon)."]}